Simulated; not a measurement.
{"formula": "Mg2MoRu", "space_group": "P4mm", "property": "optical response and colour of a metal", "method": {"name": "r²SCAN", "program": "dft", "known_error": "In our tests on 21 metals, its reflectance near 633 nm missed the measured one by 4 percentage points in the median, but by 19 to 28 in copper, TiN and AuAl₂, and in an earlier test by 38 in VN."}, "notes": ["The spectrum is that of independent particles, without local fields or spin–orbit coupling. The free electrons' damping isn't calculated, but taken as 0.1 eV. The transitions between bands are smeared by 0.1 eV, and their lifetimes, which would smooth peaks and dips, are left out.", "A reflectance is a flat surface's at normal incidence, and the colour is that of its mirror reflection in daylight. They and ε are means over polarisations. The film is free-standing and has that mean ε, and the sunlight is AM1.5G. The sphere is far smaller than the wavelength, and a value for a range is a mean over photon energy. The dip is the lowest clear local minimum from 390 to 750 nm, and its place is only rough.", "The lowest plasmon is taken as the first energy at which ε₁ rises through zero with an ε₂ under 2, or under 5 if that zero is sharp. The strongest peak of energy loss can lie far higher. Over 8 eV ε₁ often grazes zero, so the plasmon can be many eV wide, and another zero could have counted. Its energy hasn't been tested against measurement."], "values": {"unscreened_plasma_energy_of_free_electrons_eV": 3.29, "least_unscreened_plasma_energy_over_polarisations_eV": 1.6, "polarisation_of_plasmon_and_onset": "across c", "lowest_plasmon_eV": 14.62, "interband_onset_eV": null, "reflectance_percent": {"450 nm": 58, "550 nm": 56, "633 nm": 51, "650 nm": 50}, "permittivity_at_633_nm": {"ε1": 15, "ε2": 23}, "dip_in_reflectance": {"wavelength_nm": 650, "reflectance_percent": 50}, "interband_ε2": {"0.5 eV": 14, "0.75 eV": 25, "1 eV": 28, "1.25 eV": 27, "1.5 eV": 36, "2 eV": 25, "3 eV": 24, "5 eV": 10}, "colour_CIELAB": {"L*": 80, "a*": -2, "b*": -2, "C*": 3}, "sunlight_absorbed_by_an_opaque_piece_percent": 44, "daylight_through_a_10_nm_film_percent": 14, "width_of_hyperbolic_range_eV": 0.12, "absorption_of_a_small_sphere_in_water_um2_per_um3": {"400 to 700 nm": 8.8, "700 to 1350 nm": 3.5}, "mean_interband_ε2_from_800_to_2500_nm": 27}, "structure": {"cell": {"a": 3.076, "c": 7.186}, "sites": [["Mg", "1a", 0, 0, 0], ["Mg", "1b", 0.5, 0.5, 0.306], ["Mo", "1a", 0, 0, 0.5685], ["Ru", "1b", 0.5, 0.5, 0.7584]], "relaxed_in": "r²SCAN", "starting_structure": "a calculated one from the Alexandria database"}, "ground_state": {"method": "r²SCAN", "program": "dft", "energy_above_hull_meV_per_atom": 85, "magnetic_order": "none"}, "notes_on_the_results": {"notes": ["The free electrons' plasma energy is 3.29 eV (3.9 across c and 1.6 along c). The plasmon is given for light polarised across c, where the crystal conducts best. That polarisation's ε₁ first rises through zero at 0.59 eV, but with an ε₂ of 27 that is too damped to count as a plasmon. The lowest zero that is sharp, or has little loss, is the plasmon at 14.62 eV.", "Up to 8 eV, the mean ε₂ of the transitions between bands has local peaks of 36 at 1.5 eV and 32 at 2.2 eV. For light polarised across c, the ε₂ of the transitions between bands is already over 1 at 0.3 eV, the lowest energy that is looked at, so no onset is given. A clear window, in which it stays under 1 just above the plasmon, is looked for only where the plasmon lies under 5 eV.", "At 633 nm, depending on the polarisation, it reflects 48% across c and 57% along c, a contrast of 10 points by the unrounded values.", "Between 0.5 and 5 eV, a small sphere of it in water absorbs with its most prominent peak at 4.16 eV, where its cross-section for each volume is 37 μm² per μm³ and ε is −3.4 + 11i for the polarisation that absorbs most. By 5 eV that cross-section has risen further, to 47. The sphere's plasmon needs ε₁ near −3.5 and a small ε₂.", "From 0.3 eV, the lowest energy that is looked at, to 0.42 eV the crystal is hyperbolic: ε₁ is negative for one polarisation and positive for another, and in both larger in size than ε₂. The loss matters least at 0.30 eV, where ε is −104 + 69i across c and 16 + 9.2i along c. Its upper end is set by the negative ε₁, and just beyond it ε is −34 + 36i across c."]}, "run_times": {"this_property": ["r²SCAN single point with independent-particle optics (4 atoms, 800 k-points, 400-point k-mesh for the optics, 57 bands, k·p interpolation between the k-points): 45 s on 4 vCPUs (Intel Xeon)."]}}